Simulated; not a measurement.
{"formula": "Mg2Pt6B", "space_group": "P4/mmm", "property": "orbital make-up of the electronic states", "method": {"name": "r²SCAN, with Löwdin's projections of the states", "program": "our DFT code", "known_error": "In our tests on 61 crystals, our DFT code and VASP agreed within 0.05 eV on a centre and 1 point on a share nine times in ten, but another choice of orbitals often changes a share by 10 to 60% of itself, and typically moves a centre by 0.1 eV, or by 0.3 for an early metal's d and 0.7 for a metal's p."}, "notes": ["Our DFT code projects the states on free atoms' orbitals, made orthogonal by Löwdin's method, and our own script averages over energy, so counts and shares are approximate.", "A shell's centre is the mean energy of the middle 80% of its filled states, over all its element's atoms, and its marks are the means around their 10% and 90% points. Its count includes its share of the bonds, so a formally empty shell has one too.", "Energies are from the Fermi level, and states are counted down to −12 eV, or −17 for B 2p. A shell may have gaps between its marks, so its centre is a mean and needn't be a level. Weight in a distant band can pull a mark far out, and the centre too.", "Densities of states are of both spins, and are converged to about 5%, except beside narrow peaks and in dips. Those at the Fermi level are averaged over about 0.1 eV, so beside a steep edge they take in its tail.", "The rest of the states lies in shells that aren't named, such as most elements' outer s, or in no orbital, as between the atoms. Most metals' empty p shells aren't projected on, so their neighbours' counts and shares take in part of that weight.", "These states are calculated without spin–orbit coupling, which would split Pt 5d."], "values": {"filled_shells": {"Pt 5d": {"electrons_per_atom": 9.1, "centre_eV": -3.26, "lower_mark_eV": -5.7, "upper_mark_eV": -1.0}, "B 2p": {"electrons_per_atom": 2.6, "centre_eV": -5.94, "lower_mark_eV": -8.0, "upper_mark_eV": -1.8}}, "states_at_the_fermi_level_per_eV_per_atom": 0.45, "mean_states_per_eV_per_atom_in_ranges_from_the_fermi_level": {"−1.5 to 0 eV": 0.79, "−0.3 to 0 eV": 0.71, "0 to 0.3 eV": 0.32, "0 to 1.5 eV": 0.25}, "shares_at_the_fermi_level_percent": {"Pt 5d": 80, "B 2p": 3, "the rest": 17}, "states_at_the_fermi_level_per_eV_per_atom_of_its_element": {"Pt 5d": 0.54, "B 2p": 0.12}}, "structure": {"cell": {"a": 4.142, "c": 7.767}, "sites": [["Mg", "2g", 0, 0, 0.2608], ["Pt", "2e", 0, 0.5, 0.5], ["Pt", "2f", 0, 0.5, 0], ["Pt", "2h", 0.5, 0.5, 0.2653], ["B", "1c", 0.5, 0.5, 0]], "relaxed_in": "r²SCAN", "starting_structure": "a calculated one, made by putting other elements into a structure from the Materials Project or the Crystallography Open Database and relaxing it with the learned potential PET-OMat"}, "ground_state": {"method": "r²SCAN", "program": "our DFT code", "energy_above_hull_meV_per_atom": 89, "magnetic_order": "none"}, "notes_on_the_results": {"notes": ["Within 1.5 eV of the Fermi level the density of states, per eV and atom and averaged over about 0.1 eV, is highest (1.53) at the lower end of that range. Within 1.5 eV of the Fermi level it is lowest (0.072) at +0.60 eV.", "The remaining notes are on the crystal's structure and ground state.", "The crystal lies 89 meV per atom above another structure of this formula, one from Alexandria in space group Fm-3m."]}, "run_times": {"this_property": ["Our DFT code, r²SCAN single point with density of states (9 atoms, 405 k-points, 2,304-point k-mesh for the density of states): 11 s on 16 vCPUs (AMD EPYC)."]}}